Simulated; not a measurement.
{"formula": "Bi2Ge3Se6", "space_group": "R3m", "property": "band gap", "method": {"name": "HSE06, without phonons or spin–orbit coupling, but for the values that name the coupling", "program": "dft", "known_error": "In our tests HSE06 closed several narrow gaps, of up to 0.3 eV, and an optical one of 0.75 eV. A zero can also be false where the real crystal has a lower symmetry."}, "notes": ["The calculation keeps the crystal's symmetry, so it could miss a gap that needs orbitals or charges to order, or atoms to pair."], "structure": {"cell": {"a": 3.968, "c": 62.151}, "sites": [["Bi", "3a", 0, 0, 0], ["Bi", "3a", 0, 0, 0.2685], ["Ge", "3a", 0, 0, 0.4526], ["Ge", "3a", 0, 0, 0.5388], ["Ge", "3a", 0, 0, 0.7291], ["Se", "3a", 0, 0, 0.0832], ["Se", "3a", 0, 0, 0.1852], ["Se", "3a", 0, 0, 0.3606], ["Se", "3a", 0, 0, 0.6346], ["Se", "3a", 0, 0, 0.8063], ["Se", "3a", 0, 0, 0.9083]], "relaxed_in": "r²SCAN+rVV10", "starting_structure": "a calculated one from the Alexandria database"}, "values": {"band_gap_eV": 0.0, "band_gap_with_spin_orbit_eV": 0.0}, "ground_state": {"method": "r²SCAN+rVV10", "program": "dft", "energy_above_hull_meV_per_atom": 78, "band_gap_eV": 0.0, "band_gap_with_spin_orbit_eV": 0.0, "magnetic_order": "none"}, "notes_on_the_results": {"notes": ["The valence and conduction bands overlap, by at least 0.38 eV.", "When HSE06 is made self-consistent with spin–orbit coupling, any gap is still under 0.05 eV."]}, "run_times": {"this_property": ["HSE06 single point with band energies (11 atoms, 49 k-points, bands at 8 k-points): 2.6 min on 16 vCPUs (AMD EPYC).", "HSE06+SOC single point with band energies (11 atoms, 49 k-points, bands at 3 k-points): 6.7 min on 32 vCPUs (Intel Xeon).", "Together these used 4.3 vCPU-hours."]}}